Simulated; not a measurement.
{"formula": "Y2WCrSi2C", "space_group": "Cm", "property": "magnetocrystalline anisotropy and orbital moments", "method": {"name": "r²SCAN with spin–orbit coupling, in the projected form, by second variation, summed by tetrahedra", "program": "dft", "known_error": "On 20 ferromagnetic metals in our tests, given their measured structures and orders, it had the measured easy direction for 16 and the anisotropy constant within a factor of two for 10, but another order can reverse its sign. r²SCAN has no unique form for spins that can tilt. On 60 random magnets with small cells, in the DFT code but with smearing, older PAW data and coarser k-meshes, the spin–orbit part in its multicollinear form, which we trust less, differed from the projected form's by a median of 21%, and had the other sign for 6. In the projected form, second variation came within 10% of self-consistent runs for 56 of the 58 of those that had both."}, "notes": ["With so heavy an element, second variation can be a third off a self-consistent result.", "The anisotropy is for 0 K, and includes the dipolar energy. We haven't tested the orbital moments against measurements.", "An element's sites are numbered as they come in the structure.", "The remaining notes are on the crystal's structure and ground state.", "r²SCAN puts the magnetic metals Cr, Fe and Co too low in energy beside many of their compounds, so one that has been made can seem unstable, most of all where that element is among its competing phases.", "r²SCAN can give a metal moments that are too large, or that the real one lacks, and can choose the wrong order."], "values": {"anisotropy_constant_MJ_per_m3": 0.29, "anisotropy_energy_meV_per_magnetic_atom": 0.21, "easy_axis": "[0.12 0 1]", "hard_axis": "[1 0 0.69]", "direction_is_clear_of_the_k_point_error": true, "spin_magnetisation_T": 0.07, "orbital_moments_μB": {"spins along [0.12 0 1]": {"Y1": -0.006, "Y2": -0.003, "W": -0.009, "Cr": -0.009}, "spins along b": {"Y1": -0.008, "Y2": -0.003, "W": -0.009, "Cr": -0.016}}}, "structure": {"cell": {"a": 10.81, "b": 3.798, "c": 7.055, "beta": 125.54}, "sites": [["Y", "2a", 0, 0, 0], ["Y", "2a", 0.147, 0, 0.589], ["W", "2a", 0.3669, 0, 0.2154], ["Cr", "2a", 0.7793, 0, 0.373], ["Si", "2a", 0.4322, 0, 0.6212], ["Si", "2a", 0.7043, 0, 0.9614], ["C", "2a", 0.579, 0, 0.2975]], "relaxed_in": "r²SCAN", "starting_structure": "a calculated one from the Open Quantum Materials Database"}, "ground_state": {"method": "r²SCAN", "program": "dft", "energy_above_hull_meV_per_atom": 25, "magnetic_order": "ferromagnetic"}, "notes_on_the_results": {"notes": ["Spin–orbit coupling is added to the collinear state by second variation. In r²SCAN the spin moments within atomic spheres are W −0.10, Cr 0.98, Si1 −0.03, C −0.06 μB.", "The easiest direction is [0.12 0 1]. Spins along b cost 0.211 meV per magnetic atom more, and along [1 0 0.69], the hardest, 0.369. The barrier between the first two is K = 0.286 MJ/m³, to within about 0.077 from the k-points and how they are summed.", "In meV per magnetic atom, the energy along b less that along [0.12 0 1] is made of +0.201 from spin–orbit coupling in second variation with smearing, +0.012 from removing the smearing and −0.003 from the dipolar fields between the atoms (without a sample's shape). Half the change in each element's spin–orbit energy is Y +0.044, W +0.130, Cr +0.034, Si +0.001, C +0.000. That splits what two elements cause together equally between them, and would add up to the first part if second order were exact.", "Orbital moments are means over a site's atoms, projected on orthogonalised (Löwdin) atomic orbitals, in second variation, and positive where parallel to the atom's spin.", "The anisotropy field 2|K|/M would be 10.5 T and the hardness 8.77, but no field, magnetic hardness or energy product is given as a value where μ₀M is under 0.2 T.", "The dipolar part is summed over the spin density of the run without spin–orbit coupling. It leaves out each atom's field on itself, taking an atom to be all the points that lie nearest to it.", "In its projected form, r²SCAN sees the spin density only along the direction that is being tested, so a tilt of the spins away from that direction has no exchange field.", "The finest k-mesh has 9,720 points. The directions' energies are summed on it by tetrahedra, which have no smearing but converge more slowly with the k-mesh. The density, the spin and orbital moments and the elements' shares have a Gaussian smearing of 0.1 eV. The PAW data and the cutoff, of 528 eV, are the defaults of the DFT code."]}, "run_times": {"this_property": ["r²SCAN single point (7 atoms, 360 k-points, spin-polarised): 46 s on 4 vCPUs (Intel Xeon).", "NumPy and SciPy, dipolar sum over the spin density: 4 s on 4 vCPUs (Intel Xeon).", "r²SCAN single point with force-theorem magnetic anisotropy, continued from the converged state, 2 runs (7 atoms, 360 k-points, spin-polarised): 7.0 min (2,880-point k-mesh for the non-self-consistent bands) and 17 min (9,720-point k-mesh for the non-self-consistent bands) on 4 vCPUs (Intel Xeon).", "Together these used 1.7 vCPU-hours."]}}